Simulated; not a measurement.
{"formula": "ZrRhPt6", "space_group": "P4/mmm", "property": "orbital make-up of the electronic states", "method": {"name": "r²SCAN, with Löwdin's projections of the states", "program": "our DFT code", "known_error": "In our tests on 61 crystals, our DFT code and VASP agreed within 0.05 eV on a centre and 1 point on a share nine times in ten, but another choice of orbitals often changes a share by 10 to 60% of itself, and typically moves a centre by 0.1 eV, or by 0.3 for an early metal's d and 0.7 for a metal's p."}, "notes": ["Our DFT code projects the states on free atoms' orbitals, made orthogonal by Löwdin's method, and our own script averages over energy, so counts and shares are approximate.", "A shell's centre is the mean energy of the middle 80% of its filled states, over all its element's atoms, and its marks are the means around their 10% and 90% points. Its count includes its share of the bonds, so a formally empty shell has one too.", "Energies are from the Fermi level, and states are counted down to −12 eV, or −17 for Zr 4d. A shell may have gaps between its marks, so its centre is a mean and needn't be a level. Weight in a distant band can pull a mark far out, and the centre too.", "Densities of states are of both spins, and are converged to about 5%, except beside narrow peaks and in dips. Those at the Fermi level are averaged over about 0.1 eV, so beside a steep edge they take in its tail.", "The rest of the states lies in shells that aren't named, such as most elements' outer s, or in no orbital, as between the atoms. Most metals' empty p shells aren't projected on, so their neighbours' counts and shares take in part of that weight.", "These states are calculated without spin–orbit coupling, which would split Pt 5d.", "The remaining notes are on the crystal's structure and ground state.", "The magnetic orders were compared without spin–orbit coupling, which is strong on Rh, and can change which is lowest.", "r²SCAN can give a metal moments that are too large, or that the real one lacks, and can choose the wrong order."], "structure": {"cell": {"a": 5.604, "c": 3.993}, "sites": [["Zr", "1a", 0, 0, 0], ["Rh", "1c", 0.5, 0.5, 0], ["Pt", "2f", 0, 0.5, 0], ["Pt", "4k", 0.2527, 0.2527, 0.5]], "relaxed_in": "r²SCAN", "starting_structure": "a calculated one from the Alexandria database"}, "values": {"filled_shells": {"Zr 4d": {"electrons_per_atom": 2.9, "centre_eV": -3.76, "lower_mark_eV": -6.3, "upper_mark_eV": -1.0}, "Rh 4d": {"electrons_per_atom": 8.2, "centre_eV": -2.37, "lower_mark_eV": -5.5, "upper_mark_eV": -0.4}, "Pt 5d": {"electrons_per_atom": 8.9, "centre_eV": -3.55, "lower_mark_eV": -5.9, "upper_mark_eV": -1.0}}, "states_at_the_fermi_level_per_eV_per_atom": 0.88, "mean_states_per_eV_per_atom_in_ranges_from_the_fermi_level": {"−1.5 to 0 eV": 1.03, "−0.3 to 0 eV": 1.01, "0 to 0.3 eV": 0.92, "0 to 1.5 eV": 0.44}, "shares_at_the_fermi_level_percent": {"Pt 5d": 66, "Rh 4d": 25, "Zr 4d": 3, "the rest": 6}, "states_at_the_fermi_level_per_eV_per_atom_of_its_element": {"Zr 4d": 0.19, "Rh 4d": 1.8, "Pt 5d": 0.78}}, "ground_state": {"method": "r²SCAN", "program": "our DFT code", "energy_above_hull_meV_per_atom": 58, "magnetic_order": "ferromagnetic"}, "notes_on_the_results": {"notes": ["Within 1.5 eV of the Fermi level the density of states, per eV and atom and averaged over about 0.1 eV, is highest (1.32) at −0.40 eV. Within 1.5 eV of the Fermi level it is lowest (0.20) at +1.25 eV."]}, "run_times": {"this_property": ["Our DFT code, r²SCAN single point with density of states (8 atoms, 441 k-points, 2,448-point k-mesh for the density of states, spin-polarised): 26 s on 16 vCPUs (AMD EPYC)."]}}